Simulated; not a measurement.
{"formula": "K2Mg3H8", "space_group": "C2/m", "property": "band gap", "method": {"name": "HSE06, without phonons or spin–orbit coupling, but for the values that name the coupling", "program": "dft", "known_error": "In our tests on crystals other than halides to which it gave 4 to 6 eV, HSE06 missed 14 measured band gaps by 0.4 eV on average, nearly always too narrow, and 28 edges of absorption by as much, either way."}, "notes": ["HSE06's band edges were sought on its k-mesh, at points where the ground state's bands lie at or near their edges, and where its own levels pointed to a narrower gap. So a place that symmetry doesn't fix is usually taken from those bands, and is only rough.", "Coordinates of k are in the reciprocal axes of the conventional cell."], "values": {"band_gap_eV": 4.41, "gap_type": "indirect", "valence_top_at": "near k = (1.04, 0, −0.32)", "conduction_bottom_at": "Γ", "least_direct_gap_eV": 4.75, "least_direct_gap_at": "near k = (0, 0.08, 0)", "band_gap_with_spin_orbit_eV": 4.41}, "structure": {"cell": {"a": 12.37, "b": 6.227, "c": 5.202, "beta": 110.1}, "sites": [["K", "4i", 0.2804, 0, 0.8356], ["Mg", "2a", 0, 0, 0], ["Mg", "4h", 0, 0.2593, 0.5], ["H", "4i", 0.0876, 0, 0.4069], ["H", "4i", 0.3996, 0, 0.5153], ["H", "8j", 0.0871, 0.2112, 0.8808]], "relaxed_in": "r²SCAN", "starting_structure": "a calculated one from the Alexandria database"}, "ground_state": {"method": "r²SCAN", "program": "dft", "energy_above_hull_meV_per_atom": 34, "band_gap_eV": 3.85, "magnetic_order": "none"}, "notes_on_the_results": {"notes": ["Spin–orbit coupling doesn't change the gap in r²SCAN on this structure, and so is taken not to change HSE06's."]}, "run_times": {"this_property": ["HSE06 single point with band energies (13 atoms, 30 k-points, bands at 8 k-points): 6 s on 16 vCPUs (AMD EPYC).", "r²SCAN+SOC single point with band energies (13 atoms, 48 k-points, with a search for the band edges over many further k-points): 9 s on 16 vCPUs (Intel Xeon).", "Together these used 4.0 vCPU-minutes.", "Of these, the runs added for a study of the band edges with spin–orbit coupling (methods run: r²SCAN+SOC) used 2.4 vCPU-minutes.", "A calculation may also rest on runs that weren't added for it."]}}